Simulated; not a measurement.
{"formula": "CdCr2Se3S", "space_group": "Imm2", "property": "magnetic ground state among collinear orders", "method": {"name": "r²SCAN", "program": "dft", "known_error": "On insulators without a U in our tests, it told rightly whether a magnet has a net moment or is an antiferromagnet in 124 of 135, missed measured ordered moments by 0.4 μB on average, and gave an order to 9 of 22 that really have none. Its competing phases and elements may have used any of our builds. Put on one zero, their energies agreed within 0.13 meV per atom in nine of ten, but about one magnetic run in fifty ended in another state."}, "notes": ["The moments are spins alone, and a site's is that within a sphere whose radius is about 0.4 of its atom's shortest bond.", "A label such as Cr1 counts that element's sites, in the structure's order."], "caution": "Some of these results are doubtful; see the notes after them.", "values": {"magnetic_order": "ferromagnetic", "kind_of_order_is_decided_in_this_method": true, "net_moment_μB_per_formula_unit": 6.0, "magnetisation_T": 0.46, "site_moments_μB": {"Cr1": 2.87, "Cr2": 2.88, "Se1": -0.11, "Se2": -0.1, "Se3": -0.1, "S": -0.08}, "list_of_orders": [{"order": "parallel spins", "energy_meV_per_magnetic_atom": 0}, {"order": "spins opposed in none of the Cr2–Cr2 pairs at 3.66 Å, half of the Cr1–Cr2 pairs at 3.71 Å, none of the Cr1–Cr1 pairs at 3.81 Å and none of the Cr1–Cr2 pairs at 3.84 Å", "energy_meV_per_magnetic_atom": 14.3}, {"order": "spins opposed in all of the Cr2–Cr2 pairs at 3.66 Å, half of the Cr1–Cr2 pairs at 3.71 Å, none of the Cr1–Cr1 pairs at 3.81 Å and none of the Cr1–Cr2 pairs at 3.84 Å", "energy_meV_per_magnetic_atom": 16.7}]}, "structure": {"cell": {"a": 7.564, "b": 7.534, "c": 10.679}, "sites": [["Cd", "2a", 0, 0, 0], ["Cd", "2b", 0, 0.5, 0.2262], ["Cr", "4c", 0.2515, 0, 0.3526], ["Cr", "4d", 0, 0.2572, 0.6069], ["Se", "4c", 0.2183, 0, 0.5894], ["Se", "4d", 0, 0.2232, 0.3686], ["Se", "4d", 0, 0.2738, 0.8451], ["S", "4c", 0.2853, 0, 0.1248]], "relaxed_in": "r²SCAN", "starting_structure": "a calculated one from the Materials Project"}, "ground_state": {"method": "r²SCAN", "program": "dft", "energy_above_hull_meV_per_atom": 8}, "notes_on_the_results": {"notes": ["By their coarse meshes of k-points, the list's energies can be several meV off.", "This is the lowest state found from 12 collinear starts. The list's distances and energies, per Cr, are from rougher runs with fewer k-points, on the structure relaxed from parallel spins. With the two compared states relaxed and with the full k-points, the best other state lies 13.6 meV per Cr higher. The list leaves out further states, from +16.9 up.", "Without a U, the gap in r²SCAN of a compound with moments on an open d shell can be several times too narrow."]}}